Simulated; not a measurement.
{"formula": "RbGeBr3", "space_group": "Pna2_1", "property": "Seebeck coefficient against doping and temperature", "of": {"carriers": "holes"}, "method": {"name": "Boltzmann equation at a constant relaxation time, on r²SCAN's bands with spin–orbit coupling and without rVV10", "program": "The DFT code and BoltzTraP2 26.3.1", "known_error": "In our only tests with gaps over 1 eV in r²SCAN, on three oxides and TiCoSb, whose gaps reach 2.2 eV, it fell short of all 14 measured coefficients, typically by a third. Our checks add no k-points between the lines that a note describes, so a value can occasionally be off by several times what they show, above all where many bands cross near an edge, as in a supercell."}, "notes": ["Each mass is that of one parabolic band with as many holes and the same conductivity or Seebeck coefficient.", "The values without an axis are for grains of all orientations side by side.", "While one sign of carrier conducts, the coefficient depends on how the relaxation time changes with energy, and not on its length. The second set of values has scattering in proportion to the density of states, which in doped crystals missed measurements by more, nearly always falling short, and sometimes had the wrong sign.", "The highest power factor is sought among the dopings of 10¹⁷ to 10²¹ per cm³ that give the coefficient the carriers' own sign, and leave the Fermi level within 0.5 eV of the gap.", "Doping only moves the Fermi level in the static crystal's bands, which is crude at 10²¹ per cm³. Phonon drag and polarons are left out, and whether the crystal can be so doped or so heated isn't calculated.", "The remaining notes are on the crystal's structure and ground state.", "The gap of a halide in r²SCAN+rVV10 is typically 25 to 35% too narrow, by our tests."], "caution": "Some of these results are doubtful; see the notes after them.", "values": {"net_doping_per_cm3": [1e+18, 1e+19, 1e+20, 1e+21], "seebeck_coefficient_microvolt_per_K": {"300 K": [352, 168, 51, null], "600 K": [446, 254, 99, null], "900 K": [507, 312, 142, null]}, "seebeck_coefficient_with_scattering_by_density_of_states_microvolt_per_K": {"300 K": [302, 122, 20, null], "600 K": [388, 196, 47, null], "900 K": [440, 245, 75, null]}, "seebeck_coefficient_by_axis_microvolt_per_K": {"a": {"300 K": [352, 168, 50, null], "600 K": [446, 253, 98, null], "900 K": [506, 311, 141, null]}, "b": {"300 K": [352, 168, 51, null], "600 K": [447, 254, 99, null], "900 K": [507, 312, 142, null]}, "c": {"300 K": [351, 168, 51, null], "600 K": [446, 254, 99, null], "900 K": [507, 312, 142, null]}}, "conductivity_over_relaxation_time_1e18_per_ohm_m_s": {"300 K": [0.08, 0.78, 6.3, null], "600 K": [0.072, 0.71, 6.0, null], "900 K": [0.065, 0.64, 5.6, null]}, "conductivity_over_relaxation_time_by_axis_1e18_per_ohm_m_s": {"a": {"300 K": [0.076, 0.73, 5.9, null], "600 K": [0.068, 0.67, 5.6, null], "900 K": [0.061, 0.6, 5.2, null]}, "b": {"300 K": [0.071, 0.69, 5.6, null], "600 K": [0.064, 0.63, 5.4, null], "900 K": [0.058, 0.57, 5.0, null]}, "c": {"300 K": [0.094, 0.91, 7.4, null], "600 K": [0.085, 0.83, 7.0, null], "900 K": [0.076, 0.75, 6.6, null]}}, "fermi_level_below_the_valence_band_top_eV": {"300 K": [-0.04, 0.04, 0.2, null], "600 K": [-0.14, -0.01, 0.19, null], "900 K": [-0.26, -0.08, 0.16, null]}, "conductivity_mass_in_electron_masses": {"300 K": [0.35, 0.36, 0.45, null], "600 K": [0.39, 0.4, 0.47, null], "900 K": [0.44, 0.44, 0.5, null]}, "seebeck_mass_in_electron_masses": {"300 K": [0.33, 0.33, 0.37, null], "600 K": [0.35, 0.35, 0.38, null], "900 K": [0.37, 0.37, 0.4, null]}, "highest_power_factor_over_relaxation_time_1e10_W_per_m_K2_s": {"300 K": 2.3, "600 K": 6.1, "900 K": 11}, "doping_at_that_power_factor_per_cm3": {"300 K": 2e+19, "600 K": 5e+19, "900 K": 1e+20}, "seebeck_coefficient_at_that_power_factor_microvolt_per_K": {"300 K": 137, "600 K": 135, "900 K": 129}, "gap_of_these_bands_eV": 2.08}, "structure": {"cell": {"a": 8.187, "b": 7.407, "c": 11.17}, "sites": [["Rb", "4a", 0.0911, 0.0395, 0], ["Ge", "4a", 0.0338, 0.5184, 0.2303], ["Br", "4a", 0.0065, 0.5799, 0.0082], ["Br", "4a", 0.1816, 0.8089, 0.2832], ["Br", "4a", 0.2051, 0.8307, 0.7104]], "relaxed_in": "r²SCAN+rVV10", "starting_structure": "a measured one from the Crystallography Open Database"}, "ground_state": {"method": "r²SCAN+rVV10", "program": "dft", "energy_above_hull_meV_per_atom": 0, "magnetic_order": "none"}, "notes_on_the_results": {"notes": ["The bands have a gap of 2.08 eV, against a gap of 2.14 eV without spin–orbit coupling.", "Within 0.3 eV of their top, the valence bands have maxima at Γ (one valley).", "The sums count the calculated bands' states within 1.2 eV of the band edges, with BoltzTraP2's limit on the Fermi function's argument (fd._FD_XMAX) set to 60. For the second set, our script finds the mean squared velocity at each energy in bins of 0.005 meV, on up to eight randomly shifted k-meshes.", "BoltzTraP2 interpolated the bands from 704 k-points that symmetry leaves distinct, and misses further points near the edges by about 1 meV. The crystal's lattice planes lie up to 11.2 Å apart, so each k-point near a band edge was put on a line of 12 across the zone, at right angles to those planes. As a check, the sums were repeated with lines of half as many, and with a Fourier series that is smoother from one line to the next, each time with other random shifts. That changes the given tables of Seebeck coefficients and conductivities by 2% or less, with a coefficient's size taken as at least 86 μV/K and at most 500.", "A null Seebeck coefficient at one doping is where the Fermi level would lie over 0.5 eV beyond the gap, which wasn't calculated."]}, "run_times": {"this_property": ["r²SCAN single point (20 atoms, 18 k-points): 22 s on 4 vCPUs (AMD EPYC).", "r²SCAN single point (20 atoms, 72 k-points): 15 s on 16 vCPUs (AMD EPYC).", "r²SCAN single point with band energies, 2 runs (20 atoms, 18 k-points): 13 s (bands at 19 k-points) and 25 s (bands at 60 k-points) on 16 vCPUs (AMD EPYC).", "r²SCAN single point with band energies, 2 runs (20 atoms, 18 k-points, bands at 8 k-points): 28 to 30 s each on 4 vCPUs (AMD EPYC).", "r²SCAN+SOC single point with band energies, 3 runs (20 atoms, 18 k-points): from 51 s (bands at 20 k-points) to 7.1 min (bands at 168 k-points) on 16 vCPUs (Intel Xeon), summing to 12 min.", "r²SCAN+SOC single point with band energies, 3 runs (20 atoms, 18 k-points): from 4.2 min (bands at 150 k-points) to 6.8 min (bands at 149 k-points) on 16 vCPUs (Intel Xeon), summing to 16 min.", "BoltzTraP2, band interpolation and Boltzmann transport, 3 runs (20 atoms, 18 bands): from 16 s (704 irreducible k-points) to 19 s (641 irreducible k-points) on 4 vCPUs (AMD EPYC), summing to 53 s.", "BoltzTraP2, band interpolation and search for valleys (20 atoms, 18 bands, 261 irreducible k-points): 3 s on 4 vCPUs (AMD EPYC).", "Together these used 7.8 vCPU-hours."]}}